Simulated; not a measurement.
{"formula": "FrYbI3", "space_group": "Cmcm", "property": "orbital make-up of the electronic states", "method": {"name": "r²SCAN+rVV10, with Löwdin's projections of the states", "program": "our DFT code", "known_error": "In our tests on 61 crystals, our DFT code and VASP agreed within 0.05 eV on a centre and 1 point on a share nine times in ten, but another choice of orbitals often changes a share by 10 to 60% of itself, and typically moves a centre by 0.1 eV, or by 0.3 for an early metal's d and 0.7 for a metal's p."}, "notes": ["Our DFT code projects the states on free atoms' orbitals, made orthogonal by Löwdin's method, and our own script averages over energy, so counts and shares are approximate.", "A shell's centre is the mean energy of the middle 80% of its filled states, over all its element's atoms, and its marks are the means around their 10% and 90% points. Its count includes its share of the bonds, so a formally empty shell has one too.", "Energies are from the valence-band top, and states are counted down to −12 eV, or −17 for Yb 5d and I 5p. A shell may have gaps between its marks, so its centre is a mean and needn't be a level. Weight in a distant band can pull a mark far out, and the centre too.", "The shares of the highest filled and the lowest empty state are means over any states that are degenerate with them. Those within 0.3 eV can differ, since a flatter band nearby can outweigh that state.", "The d shell of Yb is wide enough to take in part of the neighbours' states, so its weight in the filled states can be too high.", "These states are calculated without spin–orbit coupling, which would split I 5p and Yb 4f, and could mix or swap the make-up of the band edges.", "The remaining notes are on the crystal's structure and ground state.", "Nearly all the compounds of Fr from which the hull is built are copies of like elements' compounds, so a missing competing phase is likelier than usual.", "r²SCAN binds trivalent Yb too weakly, by about 0.6 eV for each Yb atom beyond its usual error, and divalent YbCl₂ by 0.4, in our tests against measurement.", "r²SCAN puts ytterbium's filled 4f states too high, so the real gap may be much wider than r²SCAN's.", "The ground state's two gaps alone don't show whether spin–orbit coupling has inverted the bands.", "With spin–orbit coupling a gap in r²SCAN+rVV10 is usually too narrow, unless the bands are inverted, so it needn't be nearer the real one than the gap without."], "caution": "Some of these results are doubtful; see the notes after them.", "values": {"filled_shells": {"Yb 5d": {"electrons_per_atom": 1.5, "centre_eV": null, "lower_mark_eV": null, "upper_mark_eV": -3.9}, "Yb 4f": {"electrons_per_atom": 14.0, "centre_eV": -0.05, "lower_mark_eV": -0.1, "upper_mark_eV": 0.0}, "I 5p": {"electrons_per_atom": 5.4, "centre_eV": -4.25, "lower_mark_eV": -5.3, "upper_mark_eV": -3.4}}, "shares_within_0.3_eV_of_the_valence_band_top_percent": {"Yb 4f": 99}, "shares_within_0.3_eV_of_the_conduction_band_bottom_percent": {"Yb 5d": 55, "I 5p": 2, "the rest": 42}, "shares_of_the_highest_filled_state_percent": {"Yb 4f": 98, "I 5p": 2}, "shares_of_the_lowest_empty_state_percent": {"Yb 5d": 55, "I 5p": 1, "the rest": 44}}, "structure": {"cell": {"a": 4.572, "b": 15.621, "c": 12.155}, "sites": [["Fr", "4c", 0, 0.2524, 0.25], ["Yb", "4a", 0, 0, 0], ["I", "4c", 0, 0.9576, 0.25], ["I", "8f", 0, 0.3667, 0.5376]], "relaxed_in": "r²SCAN+rVV10", "starting_structure": "a guess, made by putting other elements into another crystal's structure, with its cell estimated from like compounds, by learned potentials and a fit to DFT's volumes"}, "ground_state": {"method": "r²SCAN+rVV10", "program": "our DFT code", "energy_above_hull_meV_per_atom": 0, "magnetic_order": "none"}, "notes_on_the_results": {"notes": ["Part of Yb 5d lies far down, among the s bands, which pull its lower mark down to −14.4 eV, and can pull its centre too, which comes out at −6.82 eV, so neither is given as a value.", "The rest of the states lies in shells that aren't named, such as most elements' outer s, or in no orbital, as between the atoms. At the conduction-band bottom it is so large that the named shells are a poor description. Most metals' empty p shells aren't projected on, so their neighbours' counts and shares take in part of that weight."]}, "run_times": {"this_property": ["Our DFT code, r²SCAN+rVV10 single point with density of states (10 atoms, 147 k-points, 845-point k-mesh for the density of states): 99 s on 16 vCPUs (Intel Xeon)."]}}